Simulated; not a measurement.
{"formula": "GeSiTe3", "space_group": "P-31m", "property": "orbital make-up of the electronic states", "method": {"name": "r²SCAN+rVV10, with Löwdin's projections of the states", "program": "our DFT code", "known_error": "In our tests on 61 crystals, our DFT code and VASP agreed within 0.05 eV on a centre and 1 point on a share nine times in ten, but another choice of orbitals often changes a share by 10 to 60% of itself, and typically moves a centre by 0.1 eV, or by 0.3 for an early metal's d and 0.7 for a metal's p."}, "notes": ["Our DFT code projects the states on free atoms' orbitals, made orthogonal by Löwdin's method, and our own script averages over energy, so counts and shares are approximate.", "A shell's centre is the mean energy of the middle 80% of its filled states, over all its element's atoms, and its marks are the means around their 10% and 90% points. Its count includes its share of the bonds, so a formally empty shell has one too.", "Energies are from the Fermi level, and states are counted down to −17 eV. A shell may have gaps between its marks, so its centre is a mean and needn't be a level. Weight in a distant band can pull a mark far out, and the centre too.", "Densities of states are of both spins, and are converged to about 5%, except beside narrow peaks and in dips. Those at the Fermi level are averaged over about 0.1 eV, so beside a steep edge they take in its tail.", "The rest of the states lies in shells that aren't named, such as most elements' outer s, or in no orbital, as between the atoms.", "These states are calculated without spin–orbit coupling, which would split Te 5p."], "structure": {"cell": {"a": 6.88, "c": 7.075}, "sites": [["Ge", "2c", "1/3", "2/3", 0], ["Si", "2e", 0, 0, 0.1633], ["Te", "6k", 0.3491, 0, 0.2658]], "relaxed_in": "r²SCAN+rVV10", "starting_structure": "a calculated one from the Open Quantum Materials Database"}, "values": {"filled_shells": {"Ge 4s": {"electrons_per_atom": 1.8, "centre_eV": -7.54, "lower_mark_eV": -11.5, "upper_mark_eV": -1.3}, "Ge 4p": {"electrons_per_atom": 2.3, "centre_eV": null, "lower_mark_eV": null, "upper_mark_eV": -1.6}, "Si 3p": {"electrons_per_atom": 2.6, "centre_eV": null, "lower_mark_eV": null, "upper_mark_eV": -1.8}, "Te 5s": {"electrons_per_atom": 1.8, "centre_eV": -10.97, "lower_mark_eV": -12.6, "upper_mark_eV": -5.6}, "Te 5p": {"electrons_per_atom": 4.1, "centre_eV": -2.57, "lower_mark_eV": -6.1, "upper_mark_eV": -0.6}}, "states_at_the_fermi_level_per_eV_per_atom": 0.46, "mean_states_per_eV_per_atom_in_ranges_from_the_fermi_level": {"−1.5 to 0 eV": 0.62, "−0.3 to 0 eV": 0.47, "0 to 0.3 eV": 0.26, "0 to 1.5 eV": 0.13}, "shares_at_the_fermi_level_percent": {"Te 5p": 74, "Ge 4s": 16, "Ge 4p": 3, "Si 3p": 3, "Te 5s": 1, "the rest": 3}, "states_at_the_fermi_level_per_eV_per_atom_of_its_element": {"Ge 4s": 0.37, "Ge 4p": 0.065, "Si 3p": 0.06, "Te 5s": 0.008, "Te 5p": 0.57}}, "ground_state": {"method": "r²SCAN+rVV10", "program": "our DFT code", "energy_above_hull_meV_per_atom": 10, "magnetic_order": "none"}, "notes_on_the_results": {"notes": ["Part of Ge 4p lies far down, among the s bands, which pull its lower mark down to −10.8 eV, and can pull its centre too, which comes out at −3.91 eV, so neither is given as a value.", "Part of Si 3p lies far down, among the s bands, which pull its lower mark down to −11.5 eV, and can pull its centre too, which comes out at −4.82 eV, so neither is given as a value.", "Within 1.5 eV of the Fermi level the density of states, per eV and atom and averaged over about 0.1 eV, is highest (0.76) at −1.25 eV. Unaveraged, it is under 0.002, as in a gap or a very light band, from about +1.04 to +1.59 eV."]}, "run_times": {"this_property": ["Our DFT code, r²SCAN+rVV10 single point with density of states (10 atoms, 180 k-points, 1,210-point k-mesh for the density of states): 19 s on 16 vCPUs (AMD EPYC)."]}}